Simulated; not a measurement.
{"formula": "ZrCoSn", "space_group": "P-62m", "property": "altermagnetism and spin splitting", "method": {"name": "r²SCAN", "program": "dft", "known_error": "Its classing of a given order agreed with a second analysis for all 137 antiferromagnets in our tests, and r²SCAN overstated the largest splitting by 40% in the one metal that we set against photoemission (Yang et al., arXiv:2405.12575)."}, "notes": ["A mean splitting is over a k-mesh with points where symmetry allows no splitting, which in our tests made it typically 5% too low, and can hide most of a small one.", "The search can miss an order that alternates from cell to cell, which would be no altermagnet. In our tests on 166 altermagnets that such a search had put below all other sorts of order, a missed one cut that lead by over 25% in a quarter of them, and lay below the altermagnet in two.", "The remaining notes are on the crystal's structure and ground state.", "r²SCAN puts the magnetic metals Cr, Fe and Co too low in energy beside many of their compounds, so one that has been made can seem unstable, most of all where that element is among its competing phases.", "r²SCAN can give a metal moments that are too large, or that the real one lacks, and can choose the wrong order."], "structure": {"cell": {"a": 7.137, "c": 3.597}, "sites": [["Zr", "3f", 0.3944, 0, 0], ["Co", "1a", 0, 0, 0], ["Co", "2d", "1/3", "2/3", 0.5], ["Sn", "3g", 0.7359, 0, 0.5]], "relaxed_in": "r²SCAN", "starting_structure": "a measured one from the Crystallography Open Database"}, "values": {"is_altermagnet": true, "largest_spin_moment_within_a_sphere_μB": 1.33, "wave_type": "i", "mean_splitting_in_the_top_1_eV_of_filled_states_eV": 0.009, "mean_splitting_in_the_bottom_1_eV_of_empty_states_eV": 0.012, "largest_splitting_in_those_filled_states_eV": 0.087, "largest_spin_polarisation_of_a_current_percent": 0, "is_clearly_below_other_sorts_of_order": null, "best_other_order_less_best_altermagnet_meV_per_magnetic_atom": 30}, "ground_state": {"method": "r²SCAN", "program": "dft", "energy_above_hull_meV_per_atom": 20, "magnetic_order": "antiferromagnetic"}, "notes_on_the_results": {"notes": ["In the calculated order, spins are parallel out to 3.60 Å, and opposed in all of the Co2–Co2 pairs at 4.12 Å and in all at 5.47 Å. An element's sites are numbered as they come in the structure. The real crystal's pattern can be another.", "It is an altermagnet, of i-wave type. No translation or inversion takes one spin's atoms to the other's, but a twofold rotation does. So the two spins' bands are split, with a sign that changes across six surfaces through Γ. Of the orders that were searched, the best that isn't an altermagnet lies 30 meV per magnetic atom higher. That compares the best order of each sort on the structure and k-points of the search's rougher runs, and so leaves out what each gains by relaxing. Some planes of its magnetic atoms lie 4.1 Å apart, and with the spins reversed in every other period across those it would be no altermagnet. With no atom moved, that order lies 31 meV per magnetic atom higher. The energy that is given for the best other order counts that one too.", "The splittings leave out spin–orbit coupling, and are between each band and the same band of the other spin at its k-point. The largest splitting found in the top 1 eV of the filled states is 0.087 eV, between −0.84 and −0.76 eV from the Fermi level, at a point near k = (0.22, 0.11, 0.22). Bands are paired in order of energy, which understates a splitting where they cross. By its symmetry, a current is unpolarised in every direction. Here k is in the reciprocal axes of the conventional cell."]}, "run_times": {"this_property": ["r²SCAN single point (9 atoms, 396 k-points, spin-polarised): 80 s on 4 vCPUs (AMD EPYC).", "r²SCAN single point (18 atoms, 198 k-points, spin-polarised): 2.0 min on 16 vCPUs (Intel Xeon).", "Together these used 37 vCPU-minutes."]}}